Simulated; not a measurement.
{"formula": "CuCd(SeO3)2", "space_group": "P2_1/c", "property": "electric field gradients and quadrupole couplings", "method": {"name": "r²SCAN+U (U = 3 eV on Cu)", "program": "dft", "known_error": "In our tests on 74 crystals, none a known magnet or with a U, 83 quadrupole couplings lay typically 10% from the measured ones, but small ones can be far off, and in four salts with nearly degenerate d orbitals Fe's Mössbauer splittings were mostly 1.6 to 3 times too large."}, "notes": ["The gradients are for atoms at rest. Vzz is the tensor's principal value of largest size. A coupling is the size of eQVzz/h, for the isotope's tabulated quadrupole moment Q (Stone, IAEA, INDC(NDS)-0833, 2021). A site's number counts its element's sites in the structure's order.", "The gradients are those of the magnetic state, whose order, uneven filling of the orbitals or slight distortion can give a site a gradient or an asymmetry that the structure's symmetry forbids. Where it makes a site's atoms differ, the largest is given. An NQR line leaves out the hyperfine field of that order, which would split it.", "The remaining notes are on the crystal's structure and ground state.", "In our tests on ten oxides and oxychlorides of divalent Cu, the gap in r²SCAN with a U missed measured ones by 0.4 eV on average, and was from 1.0 too narrow to 0.4 too wide.", "r²SCAN+U can choose the wrong magnetic order, or give one to a crystal that really has none."], "caution": "Some of these results are doubtful; see the notes after them.", "values": {"sites": {"Cu": {"Vzz_1e21_V_per_m2": -13.9, "asymmetry": 0.27, "Vzz_axis": "at 82° to its shortest bond (to O)", "isotope": "63Cu", "quadrupole_coupling_size_MHz": 74.2, "highest_NQR_line_MHz": 37.5}, "Cd": {"Vzz_1e21_V_per_m2": -8.73, "asymmetry": 0.97}, "Se1": {"Vzz_1e21_V_per_m2": -36.4, "asymmetry": 0.06}, "Se2": {"Vzz_1e21_V_per_m2": -35.7, "asymmetry": 0.1}, "O1": {"Vzz_1e21_V_per_m2": 13.8, "asymmetry": 0.48, "isotope": "17O", "quadrupole_coupling_size_MHz": 8.53, "highest_NQR_line_MHz": 2.46}, "O2": {"Vzz_1e21_V_per_m2": 13.3, "asymmetry": 0.5, "isotope": "17O", "quadrupole_coupling_size_MHz": 8.21, "highest_NQR_line_MHz": 2.36}, "O3": {"Vzz_1e21_V_per_m2": 13.8, "asymmetry": 0.32, "isotope": "17O", "quadrupole_coupling_size_MHz": 8.53, "highest_NQR_line_MHz": 2.51}, "O4": {"Vzz_1e21_V_per_m2": 12.8, "asymmetry": 0.73, "isotope": "17O", "quadrupole_coupling_size_MHz": 7.94, "highest_NQR_line_MHz": 2.2}, "O5": {"Vzz_1e21_V_per_m2": 12.5, "asymmetry": 0.43, "isotope": "17O", "quadrupole_coupling_size_MHz": 7.72, "highest_NQR_line_MHz": 2.24}, "O6": {"Vzz_1e21_V_per_m2": 13.8, "asymmetry": 0.34, "isotope": "17O", "quadrupole_coupling_size_MHz": 8.55, "highest_NQR_line_MHz": 2.51}}}, "structure": {"cell": {"a": 7.512, "b": 10.457, "c": 7.289, "beta": 93.83}, "sites": [["Cu", "4e", 0.183, 0.0818, 0.4744], ["Cd", "4e", 0.2407, 0.0473, 0.0168], ["Se", "4e", 0.0659, 0.7216, 0.748], ["Se", "4e", 0.4447, 0.6045, 0.1967], ["O", "4e", 0.0429, 0.6232, 0.9317], ["O", "4e", 0.0429, 0.6136, 0.5723], ["O", "4e", 0.1404, 0.2068, 0.2715], ["O", "4e", 0.2853, 0.0134, 0.711], ["O", "4e", 0.3679, 0.0112, 0.3306], ["O", "4e", 0.4812, 0.634, 0.4237]], "relaxed_in": "r²SCAN+U (U = 3 eV on Cu)", "starting_structure": "a measured one from the Crystallography Open Database"}, "ground_state": {"method": "r²SCAN+U", "program": "dft", "energy_above_hull_meV_per_atom": 0, "magnetic_order": "ferromagnetic", "kind_of_order_is_decided_in_this_method": false}, "notes_on_the_results": {"notes": ["By Löwdin's projections, Cu's d orbitals hold 9.26 electrons, and dxy + dx²−y² − (dxz + dyz)/2 − dz² is −0.65, with z along the axis of Vzz. These counts move charge from anions to cations, so they compare only between sites with like neighbours, and to about 0.03 electron. A positive imbalance makes Vzz more positive, but uneven p orbitals, which aren't counted, often outweigh it.", "Where the asymmetry is near 1, Vzz's sign and axis say little.", "The remaining notes are on the crystal's structure and ground state.", "The magnetic order is undecided, since the lowest states are too close to rank with confidence.", "The gap depends on the order: in r²SCAN+U and on the same k-points, another state, with opposed spins and no net moment, has a gap that is 0.10 eV wider.", "The electrons with a U may settle in several states, and this is the lowest that a search found in this cell."]}, "run_times": {"this_property": ["r²SCAN+U single point with electric field gradients (40 atoms, 84 k-points, spin-polarised): 1.9 min on 16 vCPUs (AMD EPYC).", "r²SCAN+U single point (40 atoms, 84 k-points, spin-polarised): 2.6 min on 16 vCPUs (AMD EPYC).", "Together these used 71 vCPU-minutes."]}}